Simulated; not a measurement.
{"formula": "MoFe2B4", "space_group": "Immm", "property": "surface energy and work function", "of": {"face": "(0 1 1)", "termination": "half a plane of Mo, with Fe at 0.55 Å beneath it as cut"}, "method": {"name": "r²SCAN on a slab", "program": "dft", "known_error": "In our r²SCAN tests on four faces of Fe and Ni, work functions were 0.25 to 1.0 eV too low, and Fe's mean surface energy matched measurement; other magnets' are untested."}, "notes": ["The slab was started in the crystal's magnetic order, and no other was tried at the face.", "The surface stress is rough: in our test on one face of a metal, it went from 0.8 to 1.9 N/m with the mesh and the thickness.", "The moments are sizes, for each element's outermost atoms, however deep those lie. Each is within a sphere whose radius is about 0.4 of its atom's shortest bond, so a change in that bond at the face changes the value by that alone.", "The cut leaves half of one plane on each side, and a face that ends in a whole plane can have very different values.", "The cut breaks 30.9 Fe–B (2.11 to 2.19 Å), 30.9 Mo–B (2.34 to 2.46 Å), 10.3 Fe–Fe (2.71 Å), 10.3 Mo–Fe (2.77 Å) and 5.2 Mo–Mo (3.10 Å) bonds per nm², for the two new faces together.", "The slab is bare and stoichiometric. A learned potential (PET-OMat) chose its cut and starting positions, from which r²SCAN relaxed it. A reconstruction may have been missed, and no other thickness was tried.", "The remaining notes are on the crystal's structure and ground state.", "r²SCAN puts the magnetic metals Cr, Fe and Co too low in energy beside many of their compounds, so one that has been made can seem unstable, most of all where that element is among its competing phases.", "r²SCAN can give a metal moments that are too large, or that the real one lacks, and can choose the wrong order."], "caution": "The crystal's structure or ground state is in some doubt; see the notes after the results.", "values": {"surface_energy_J_per_m2": 3.0, "work_function_eV": 4.29, "tensile_surface_stress_averaged_over_directions_N_per_m": -0.7, "outer_atoms_move_out_from_slab_middle_A": {"Mo": -0.25}, "moment_within_spheres_of_topmost_atoms_μB": {"Fe": 2.61}, "their_moment_within_spheres_in_the_crystal_μB": {"Fe": 1.92}}, "structure": {"cell": {"a": 2.968, "b": 3.103, "c": 12.72}, "sites": [["Mo", "2a", 0, 0, 0], ["Fe", "4j", 0.5, 0, 0.1842], ["B", "4i", 0, 0, 0.4273], ["B", "4j", 0.5, 0, 0.3504]], "relaxed_in": "r²SCAN", "starting_structure": "a calculated one from the Materials Project", "slab": {"atoms": 56, "thickness_A": 12.1, "surface_cell": {"a": 2.97, "b": 13.08, "gamma": 90.0}}}, "ground_state": {"method": "r²SCAN", "program": "dft", "energy_above_hull_meV_per_atom": 30, "magnetic_order": "antiferromagnetic"}, "notes_on_the_results": {"notes": ["Another cut of this face gives 3.0 J/m², as the mean of its two sides.", "The remaining notes are on the crystal's structure and ground state.", "In its magnetic order, a distortion strains the crystal by up to 0.2%, which is averaged out in the structure that is given."]}, "run_times": {"this_property": ["The learned potential PET-OMat, first guess at the structure, which DFT may not use (14 atoms): 9 s on 4 vCPUs (AMD EPYC).", "The learned potential PET-OMat, screening and relaxations of candidate slabs, 4 runs: from 35 s (at most 168 atoms, 2 faces) to 1.8 min (at most 96 atoms, 11 faces) on 16 vCPUs, summing to 4.1 min.", "r²SCAN relaxation in a fixed cell, 4 runs (spin-polarised, cell with vacuum): from 37 s (28 atoms, 78 k-points, 4 steps) to 4.9 min (84 atoms, 30 k-points, 7 steps) on 16 vCPUs (AMD EPYC), summing to 11 min.", "r²SCAN single point, 8 runs (spin-polarised): from 31 s (28 atoms, 171 k-points, cell with vacuum) to 4.5 min (84 atoms, 63 k-points, cell with vacuum) on 16 vCPUs (AMD EPYC), summing to 18 min.", "Together these used 8.9 vCPU-hours.", "These runs were for 4 cuts of its faces together."]}}